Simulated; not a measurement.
{"formula": "Cs2Au2Hg", "space_group": "C2/c", "property": "band gap", "method": {"name": "HSE06, without phonons or spin–orbit coupling, but for the values that name the coupling", "program": "dft", "known_error": "In our tests on 27 semiconductors to which it gave under 1 eV, HSE06 missed the measured gap by 0.2 eV on average."}, "notes": ["HSE06's band edges were sought on its k-mesh, at points where the ground state's bands lie at or near their edges, and where its own levels pointed to a narrower gap. So a place that symmetry doesn't fix is usually taken from those bands, and is only rough.", "The change that spin–orbit coupling makes to the gap is from HSE06 made self-consistent with it.", "Coordinates of k are in the reciprocal axes of the conventional cell."], "structure": {"cell": {"a": 12.162, "b": 6.654, "c": 9.507, "beta": 108.49}, "sites": [["Cs", "8f", 0.1467, 0.1443, 0.14], ["Au", "8f", 0.1447, 0.3613, 0.478], ["Hg", "4e", 0, 0.6396, 0.25]], "relaxed_in": "r²SCAN", "starting_structure": "a calculated one from the Alexandria database"}, "values": {"band_gap_eV": 0.12, "gap_type": "indirect", "valence_top_at": "zone-boundary point k = (1, 0, 0)", "conduction_bottom_at": "near k = (0.91, 0.27, 0.2)", "least_direct_gap_eV": 0.32, "least_direct_gap_at": "zone-boundary point k = (1, 0, 0)", "band_gap_with_spin_orbit_eV": 0.13, "least_direct_gap_with_spin_orbit_eV": 0.32}, "ground_state": {"method": "r²SCAN", "program": "dft", "energy_above_hull_meV_per_atom": 23, "band_gap_eV": 0.22, "band_gap_with_spin_orbit_eV": 0.2, "magnetic_order": "none"}, "notes_on_the_results": {"notes": ["At their nearest, the two edges' k-points lie 0.29 Å⁻¹ apart.", "The coupling changes the ground state's gap by at most a third, and on average narrows its direct gaps by under a third of the least one, so the bands are taken not to be inverted by it."]}, "run_times": {"this_property": ["HSE06 single point with band energies, 10 runs (10 atoms): from 10 s (15 k-points, bands at 6 k-points) to 49 s (30 k-points, bands at 5 k-points) on 16 vCPUs, summing to 5.2 min.", "HSE06+SOC single point with band energies, 3 runs (10 atoms, 30 k-points): from 3.5 min to 3.9 min (both of those: bands at 5 k-points) on 16 vCPUs (Intel Xeon), summing to 11 min.", "Together these used 4.3 vCPU-hours."]}}